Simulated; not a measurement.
{"formula": "AgScF4", "space_group": "P2_1/c", "property": "elastic stiffness", "method": {"name": "r²SCAN, from the stresses under strains of about 1% with the atoms relaxed, at 0 K", "program": "dft", "known_error": "In our tests of r²SCAN on semiconductors and insulators without moments, the bulk modulus was typically 6% from the measured one (167 crystals), and the shear modulus 4%, mostly too high (57)."}, "notes": ["The constants are the independent ones, in Voigt's notation, with x along a and y in the plane of a and b.", "The first three moduli are a polycrystal's, as Hill's means of Reuss's and Voigt's bounds, and they give the sound speeds and the Debye temperature. The hydrostatic bulk modulus is a single crystal's, in the limit of zero pressure. The minimum conductivity is Cahill's estimate of what vibrations alone would carry in the same solid fully disordered, at high temperature, and isn't the crystal's.", "An elastically stable crystal can still have unstable vibrations.", "The remaining notes are on the crystal's structure and ground state.", "r²SCAN puts Cu's and Ag's filled d levels too high, so such a compound's gap is typically 1 to 2 eV too narrow, and can close."], "caution": "Some of these results are doubtful; see the notes after them.", "values": {"bulk_modulus_GPa": 44.9, "shear_modulus_GPa": 20.3, "young_modulus_GPa": 52.9, "poisson_ratio": 0.3, "elastically_stable": true, "elastic_constants_GPa": {"C11": 62.3, "C12": 43.2, "C13": 33.3, "C22": 77.9, "C23": 48.9, "C33": 87.7, "C44": 45.8, "C55": 12.1, "C66": 32.1, "C15": 12.1, "C25": 9.8, "C35": 16.2, "C46": -13.0}, "density_g_per_cm3": 4.44, "hydrostatic_bulk_modulus_GPa": 36.5, "bulk_modulus_bounds_GPa": [36.5, 53.2], "shear_modulus_bounds_GPa": [15.8, 24.8], "universal_anisotropy_index": 3.3, "bulk_over_shear_modulus": 2.21, "young_moduli_along_x_y_z_GPa": [34.3, 37.8, 47.7], "linear_compressibilities_along_x_y_z_per_TPa": [15.3, 1.78, 10.2], "longitudinal_sound_speed_km_per_s": 4.03, "transverse_sound_speed_km_per_s": 2.14, "mean_sound_speed_km_per_s": 2.39, "debye_temperature_K": 293, "minimum_lattice_thermal_conductivity_W_per_m_K": 0.79}, "structure": {"cell": {"a": 5.922, "b": 5.215, "c": 5.621, "beta": 99.43}, "sites": [["Ag", "2a", 0, 0, 0], ["Sc", "2d", 0.5, 0, 0.5], ["F", "4e", 0.1905, 0.1427, 0.3977], ["F", "4e", 0.3977, 0.6933, 0.2807]], "relaxed_in": "r²SCAN", "starting_structure": "a calculated one from the Alexandria database"}, "ground_state": {"method": "r²SCAN", "program": "dft", "energy_above_hull_meV_per_atom": 25, "magnetic_order": "none"}, "notes_on_the_results": {"notes": ["The crystal is so anisotropic that its polycrystal's moduli are only a rough guide."]}, "run_times": {"this_property": ["r²SCAN relaxation in a fixed cell for the elastic constants, 9 runs (12 atoms, 120 k-points): from 7 s (3 steps) to 15 s (4 steps) on 16 vCPUs (AMD EPYC), summing to 99 s."]}}